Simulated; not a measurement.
{"formula": "BaLaIrO6", "space_group": "P312", "property": "band gap", "method": {"name": "HSE06, without phonons or spin–orbit coupling", "program": "dft", "known_error": "In our one test on a magnet of a 4d or 5d metal HSE06's gap was about 2 eV wider than the measured one, and in 44 magnetic insulators of 3d metals it missed by 0.7 eV on average."}, "notes": ["The least direct gap is taken within one spin.", "HSE06's band edges were sought on its k-mesh, at points where the ground state's bands lie at or near their edges, and where its own levels pointed to a narrower gap. So a place that symmetry doesn't fix is usually taken from those bands, and is only rough.", "HSE06 with spin–orbit coupling isn't set up here for magnets.", "Spin–orbit coupling, which is left out, may change this gap.", "An atomic sphere holds only a third to three quarters of a 4d or 5d ion's spin.", "Coordinates of k are in the reciprocal axes of the conventional cell.", "The remaining notes are on the crystal's structure and ground state.", "Without a U, r²SCAN can turn an insulating oxide or halide with moments into a metal.", "The magnetic orders were compared without spin–orbit coupling, which is strong on Ir, and can change which is lowest.", "r²SCAN can give a metal moments that are too large, or that the real one lacks, and can choose the wrong order."], "caution": "Some of these results are doubtful; see the notes after them.", "structure": {"cell": {"a": 5.789, "c": 5.401}, "sites": [["Ba", "1a", 0, 0, 0], ["La", "1d", "1/3", "2/3", 0.5], ["Ir", "1f", "2/3", "1/3", 0.5], ["O", "6l", 0.3999, 0.06, 0.7007]], "relaxed_in": "r²SCAN", "starting_structure": "a calculated one from the Alexandria database"}, "values": {"band_gap_eV": 0.42, "gap_type": "indirect, but nearly direct", "valence_top_at": "near k = (0, 0, 0.1)", "conduction_bottom_at": "Γ", "least_direct_gap_eV": 0.44, "least_direct_gap_at": "near k = (0, 0, 0.03)", "band_gap_with_spin_orbit_eV": null, "sizes_of_the_largest_moments_within_atomic_spheres_μB": {"Ir": 0.78, "O": 0.13}}, "ground_state": {"method": "r²SCAN", "program": "dft", "energy_above_hull_meV_per_atom": 157, "band_gap_eV": 0.0, "band_gap_with_spin_orbit_eV": 0.0, "magnetic_order": "ferromagnetic"}, "notes_on_the_results": {"notes": ["At their nearest, the two edges' k-points lie 0.12 Å⁻¹ apart.", "Both edges belong to the majority spin.", "HSE06 can hold up moments and open a false gap in a compound of a 4d or 5d metal that is really a metal, as many ruthenates and molybdates are.", "The remaining notes are on the crystal's structure and ground state.", "The Ir ions lie on a symmetry axis and, by a rough count from the net moment, may have their d level partly filled. Uniform strains that split it led to no clearly lower state, but no run started from a Jahn–Teller distortion that alternates from ion to ion. So r²SCAN could have missed a gap that needs such a distortion, or an order of the orbitals or charges."]}, "run_times": {"this_property": ["HSE06 single point with band energies, 4 runs (9 atoms, 5×5×5 k-mesh, spin-polarised): from 32 s (bands at 1 k-point) to 79 s (bands at 10 k-points) on 16 vCPUs (AMD EPYC), summing to 4.0 min.", "PBEsol+U single point, 6 runs (9 atoms, 3×3×3 k-mesh, spin-polarised): 7 to 11 s each on 4 vCPUs (AMD EPYC), summing to 55 s.", "PBEsol+U search for the lowest filling of the orbitals (9 atoms, 3×3×3 k-mesh, spin-polarised, light settings): 34 s on 4 vCPUs (AMD EPYC).", "Together these used 70 vCPU-minutes."]}}